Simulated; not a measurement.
{"formula": "Ba5Bi2O10", "space_group": "Cc", "property": "point defect", "of": {"defect": "O vacancy", "site": ["O", "4a", 0.4463, 0.4184, 0.3729]}, "method": {"name": "r²SCAN supercell at one k-point, searched from several starting structures in PBEsol, corrected for its size, and set against HSE06's band edges", "program": "VASP 6.6.1, with our DFT code for the band edges and the permittivity, and pydefect 0.10.1 for the correction", "known_error": "Seven anion vacancies' levels were 0.6 eV from measured ones on average; formation energies were 0.5 eV off for Schottky and Frenkel pairs, nearly all in halides, and a like calculation of neutral oxygen vacancies was 0.8 eV off."}, "notes": ["Only the nearest neighbours are listed, so longer bonds may be left out. In such a compound of Bi, HSE06's gap may be too wide as well as too narrow, and the levels' depths err with it. The edges' error also passes into the formation energies of charged states, and of those with a shallow or localised carrier.", "The remaining notes are on the crystal's structure and ground state.", "The gap in r²SCAN is typically 20 to 30% too narrow, by our tests."], "caution": "Some of these results are doubtful; see the notes after them.", "values": {"host_band_gap_eV": 2.79, "stable_charges": null, "transition_levels": [{"charges": "+2/+1", "above_valence_band_eV": null, "below_conduction_band_eV": null}], "formation_energy_with_fermi_level_at_valence_band_top_eV": {"+2": -2.72, "+1": null}, "formation_energy_with_fermi_level_in_mid_gap_eV": 0.07, "growth_for_these_energies": {"chemical_potentials_from_elements_at_0_K_eV": {"O": -1.03}, "in_equilibrium_with": ["solid Ba₄Bi₂O₉ (structure by analogy)", "solid Ba₂BiO₄ (structure by analogy)"]}}, "structure": {"cell": {"a": 6.254, "b": 10.869, "c": 18.474, "beta": 88.55}, "sites": [["Ba", "4a", 0, 0.0088, 0], ["Ba", "4a", 0.0223, 0.0145, 0.7442], ["Ba", "4a", 0.0226, 0.3175, 0.8951], ["Ba", "4a", 0.0475, 0.3409, 0.3507], ["Ba", "4a", 0.505, 0.1685, 0.6235], ["Bi", "4a", 0.0241, 0.3473, 0.7042], ["Bi", "4a", 0.4951, 0.1716, 0.0416], ["O", "4a", 0.0899, 0.4811, 0.2439], ["O", "4a", 0.182, 0.2136, 0.4779], ["O", "4a", 0.2532, 0.3829, 0.6112], ["O", "4a", 0.2119, 0.2353, 0.0032], ["O", "4a", 0.2562, 0.2541, 0.7586], ["O", "4a", 0.2699, 0.1843, 0.2745], ["O", "4a", 0.3157, 0.067, 0.1256], ["O", "4a", 0.4463, 0.4184, 0.3729], ["O", "4a", 0.5182, 0.0174, 0.9781], ["O", "4a", 0.4655, 0.3077, 0.132]], "relaxed_in": "r²SCAN", "starting_structure": "a guess, made by putting other elements into another crystal's structure, and relaxing or resizing it with learned potentials"}, "ground_state": {"method": "r²SCAN", "program": "our DFT code", "energy_above_hull_meV_per_atom": 5, "magnetic_order": "none"}, "notes_on_the_results": {"notes": ["Charges from +2 to 0 were calculated, in a supercell of 102 atoms whose images lie 10.8 Å apart. There, at one mean-value k-point, away from Γ, VASP relaxed nine defect structures with PBEsol, and then, with r²SCAN, the best at each charge that the defect held. A relaxation stops, often at its first step in the second functional, once it is predicted to gain under 4 meV more in the first or 8 meV in the second, and that gain is counted. One that runs out of steps may have up to 50 meV left. The size correction (after Kumagai and Oba) uses a static permittivity of 18 to 23 by axis. Of three sites it is on the one that is lowest at a charge of +2, by 1.35 and 1.78 eV in PBEsol. Its other charges were started only there, and on another site its levels may differ. Of the ten sites that O has, only three were calculated.", "Aligned by the mean electrostatic potential, HSE06's valence-band top lies 0.71 eV below r²SCAN's, and its conduction-band bottom 0.28 eV above r²SCAN's, whose gap is 1.80 eV with the supercell's settings. These values leave out spin–orbit coupling, which widens the ground state's gap by 0.02 eV. Unless it is said below, a deep level stays put while those edges move, so its depth changes by that edge's shift.", "The level (+2/+1) isn't settled: at a charge of +1, the search for a trapped electron found only one that has at most a quarter of its orbital on any one atom, and whose depth this method can't give. Such a carrier can still be a small polaron that one atom shares with its neighbours. By r²SCAN or r²SCAN+rVV10, with the self-interaction taken out, most that we examined had over two thirds of their orbital on seven atoms. Whatever that state's energy, the charges +2 and 0 cross 1.90 eV above the valence-band top and 0.89 eV below the conduction-band bottom.", "At a charge of +2, its 4 nearest Ba (at first 2.51 to 2.67 Å away) move about 0.3 Å outwards. At a charge of 0, one O atom nearby moves 1.1 Å towards the site, and then has 1 Bi at 2.28 Å and 3 Ba at 2.57 to 2.66 Å, while one other O atom moves 1.1 Å.", "By these energies the crystal can't form from O₂ at 1000 K and 1 bar (−1.10 eV for O), so, of the growths that its competing phases allow, the one that needs the least of that gas is taken, whether or not it is the best. These energies put the crystal 5 meV per atom above its competing phases of other formulas, which is within the functional's error, so it is taken as level with them, which narrows the chemical potentials' range or fixes them.", "No run was made at a negative charge, since the search stops where PBEsol shows no level of the defect's own for more electrons, so such a state isn't ruled out.", "These further numbers aren't settled. A state at a charge of +1 isn't counted, since a carrier might trap itself more deeply. If it is counted, then by r²SCAN's own states, at +2, +1 and 0, the metastable (+2/+1) lies 0.68 eV below the conduction-band bottom. At a charge of +1 the search for a trapped electron found one that is bound by 0.91 eV, but only 23% of it lies on its leading atom. The distortion that traps the electron costs 0.81 eV, so that its light would peak at 1.07 eV.", "Whether a charge more negative than +1 is stable isn't known, since that turns on an energy that this method can't give.", "These numbers aren't settled, and are only for information. The charges that came out stable are +2 and 0. With the Fermi level at the valence-band top, the formation energy came out at −0.03 eV or less at a charge of +1 and 1.07 eV at 0. A bound isn't a run's energy, but that of the next charge with a weakly bound carrier added. Counted from the valence-band top, the runs put the level (+2/0) at 1.90 eV.", "With the Fermi level less than 1.36 eV above the valence-band top its energy is below zero, so it would form until it had pushed the Fermi level back.", "The remaining notes are on the crystal's structure and ground state.", "The crystal's relaxation moved far from the starting structure."]}, "run_times": {"this_property": ["Our DFT code, r²SCAN single point (34 atoms, 16 k-points): 43 s on 4 vCPUs (Intel Xeon).", "Our DFT code, HSE06 single point with band energies (34 atoms, 16 k-points, bands at 1 k-point): 4.3 min on 32 vCPUs (Intel Xeon).", "Our DFT code, r²SCAN single point with band energies (34 atoms, 30 k-points, bands at 4 k-points): 26 s on 16 vCPUs (Intel Xeon).", "Our DFT code, r²SCAN DFPT Γ-point phonons, permittivity and Born charges with their ground state (34 atoms, 30 k-points, further k-points of its own for the field's response): 3.1 min on 16 vCPUs (AMD EPYC).", "pydefect, finite-size charge corrections, 17 runs: 2 to 8 s each on 4 vCPUs, summing to 60 s.", "Its runs, timed or not, include those on the perfect crystal, and any on an element, but not those behind its hull of competing phases."]}}